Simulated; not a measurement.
{"formula": "AgZnPS4", "space_group": "Pna2_1", "property": "point defect", "of": {"defect": "Li on Zn's site"}, "method": {"name": "HSE06 supercell at one k-point, with the atoms held where r²SCAN left them after a search in PBEsol, and corrected for its size", "program": "VASP 6.6.1, with our DFT code for the band gap and the permittivities, and pydefect 0.10.1 for the correction"}, "notes": ["Charges from +1 to −1 were calculated, in a supercell of 56 atoms whose images lie 9.8 Å apart. There, at one mean-value k-point, away from Γ, VASP relaxed ten defect structures with PBEsol, and then, with r²SCAN, the best at each charge that the defect held. A relaxation stops, often at its first step in the second functional, once it is predicted to gain under 4 meV more in the first or 8 meV in the second, and that gain is counted. One that runs out of steps may have up to 50 meV left. The size correction (after Kumagai and Oba) uses a static permittivity of 8.4 to 8.7 by axis.", "This Li has no valence electron left to give once the defect's charge is −1, so at +1 the further holes are on the host's atoms. Only the nearest neighbours are listed, so longer bonds may be left out.", "The remaining notes are on the crystal's structure and ground state.", "r²SCAN puts Cu's and Ag's filled d levels too high, so such a compound's gap is typically 0.6 to 1.1 eV too narrow, and can close."], "caution": "Some of these results are doubtful; see the notes after them.", "values": {"host_band_gap_eV": 3.4, "stable_charges": [0, -1], "further_charges_may_be_stable": true, "transition_levels": [{"charges": "0/-1", "above_valence_band_eV": null, "below_conduction_band_eV": null}]}, "structure": {"cell": {"a": 12.589, "b": 7.609, "c": 6.117}, "sites": [["Ag", "4a", 0.0731, 0.2195, 0], ["Zn", "4a", 0.1589, 0.4846, 0.4966], ["P", "4a", 0.0952, 0.7314, 0.9945], ["S", "4a", 0.0624, 0.2326, 0.4133], ["S", "4a", 0.113, 0.7482, 0.3295], ["S", "4a", 0.168, 0.9465, 0.8549], ["S", "4a", 0.1696, 0.5099, 0.881]], "relaxed_in": "r²SCAN", "starting_structure": "a measured one from the Crystallography Open Database"}, "ground_state": {"method": "r²SCAN", "program": "our DFT code", "energy_above_hull_meV_per_atom": 0, "magnetic_order": "none"}, "notes_on_the_results": {"notes": ["VASP then ran HSE06 on three of the defect's structures and on the perfect cell, with the atoms held. Those are the states that were stable in r²SCAN or might become so, and the hybrid hasn't tested any other charge. The valence-band top is the perfect cell's highest level, moved by r²SCAN's step from its k-point to the true top, and the gap of 3.4 eV is HSE06's by our DFT code.", "A carrier is widely spread in the hybrid. In so small a cell its exchange with itself and the size correction then make its level too deep, so that isn't settled. In our tests such acceptors came out 0.15 to 0.35 eV deeper than measured.", "A charge of +1 isn't counted, since its last carriers may belong to the host, and stay near the defect only in so small a cell. But it may be a real state of the defect.", "As the Fermi level rises through the gap, the defect's charge seems to go from +1 to 0, then −1. (+1/0) isn't settled, and came out 0.18 eV above the valence-band top and 3.22 eV below the conduction-band bottom. (0/−1) isn't settled, and came out 0.23 eV above the valence-band top and 3.16 eV below the conduction-band bottom.", "Counting from the valence-band top, the study from r²SCAN's energies, in the same gap, has (+1/0) not settled; (0/−1) not settled. Not all of that study's levels are settled.", "At a charge of −1, it has 4 S at 2.39 to 2.44 Å, where Zn had 4 S at 2.32 to 2.36 Å. At a charge of 0, with one unpaired electron and 49% of the atoms' spin on six S and one Ag, it has 4 S at 2.40 to 2.44 Å, where Zn had 4 S at 2.32 to 2.36 Å. At a charge of +1, it has 4 S at 2.35 to 2.60 Å, where Zn had 4 S at 2.32 to 2.36 Å, and lies 0.4 Å off the site, and one S atom has moved 1.1 Å off its site, and two S have formed a bond of 2.15 Å.", "At a charge of 0 a carrier has a wide orbital, which in so small a cell gains up to 0.11 eV too much by exchange with itself, so it may be bound that much less.", "HSE06 often makes so wide a gap too narrow, by a few tenths of an eV or, in the widest, by over 2 eV, so levels may lie further from one edge or both than is given, and one just inside the true gap may be missed."], "on_the_method": {"known_error": "Only two deep acceptors' levels were checked, which were 0.06 and 0.13 eV deeper than measured."}}, "run_times": {"this_property": ["Our DFT code, r²SCAN single point (28 atoms, 18 k-points): 26 s on 4 vCPUs (AMD EPYC).", "Our DFT code, HSE06 single point with band energies (28 atoms, 18 k-points, bands at 5 k-points): 3.5 min on 32 vCPUs (AMD EPYC).", "Our DFT code, r²SCAN single point with band energies (28 atoms, 32 k-points, bands at 4 k-points): 37 s on 4 vCPUs (AMD EPYC).", "Our DFT code, r²SCAN DFPT Γ-point phonons, permittivity and Born charges with their ground state (28 atoms, 36 k-points, further k-points of its own for the field's response): 5.1 min on 16 vCPUs (AMD EPYC).", "pydefect, finite-size charge corrections, 18 runs: 2 to 3 s each on 4 vCPUs, summing to 41 s.", "Its runs, timed or not, include those on the perfect crystal, and the semilocal search for the defect's structures."]}}